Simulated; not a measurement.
{"formula": "YBO2Se", "space_group": "Cmc2_1", "property": "point defect", "of": {"defect": "Zr on Y's site"}, "method": {"name": "HSE06 supercell at one k-point, with the atoms held where r²SCAN left them after a search in PBEsol, and corrected for its size", "program": "VASP 6.6.1, with our DFT code for the band gap and the permittivities, and pydefect 0.10.1 for the correction"}, "notes": ["Charges from +1 to −1 were calculated, in a supercell of 50 atoms whose images lie 9.7 Å apart. There, at one mean-value k-point, away from Γ, VASP relaxed eleven defect structures with PBEsol, and then, with r²SCAN, the best at each charge that the defect held. A relaxation stops, often at its first step in the second functional, once it is predicted to gain under 4 meV more in the first or 8 meV in the second, and that gain is counted. One that runs out of steps may have up to 50 meV left. The size correction (after Kumagai and Oba) uses a static permittivity of 6.2 to 11.4 by axis.", "Where Zr has a partly filled d or f shell, its levels are less sure, since its structures and spins come from semilocal functionals, and a hybrid too can misplace such a shell.", "Each charge's spin was chosen at a k-point that splits degenerate levels, and in PBEsol unless another came close there, so a higher one may be the true one. Only the nearest neighbours are listed, so longer bonds may be left out.", "The remaining notes are on the crystal's structure and ground state.", "The gap in r²SCAN is typically 20 to 30% too narrow, by our tests."], "caution": "Some of these results are doubtful; see the notes after them.", "values": {"host_band_gap_eV": 3.28, "stable_charges": [1, 0, -1], "transition_levels": [{"charges": "+1/0", "above_valence_band_eV": 2.15, "below_conduction_band_eV": 1.13}, {"charges": "0/-1", "above_valence_band_eV": 3.06, "below_conduction_band_eV": 0.22}]}, "structure": {"cell": {"a": 5.635, "b": 16.49, "c": 4.18}, "sites": [["Y", "4a", 0, 0.1805, 0], ["B", "4a", 0, 0.0403, 0.4118], ["O", "4a", 0, 0.0315, 0.0808], ["O", "4a", 0, 0.116, 0.5155], ["Se", "4a", 0, 0.31, 0.5076]], "relaxed_in": "r²SCAN", "starting_structure": "a calculated one from the Open Quantum Materials Database"}, "ground_state": {"method": "r²SCAN", "program": "our DFT code", "energy_above_hull_meV_per_atom": 0, "magnetic_order": "none"}, "notes_on_the_results": {"notes": ["VASP then ran HSE06 on three of the defect's structures and on the perfect cell, with the atoms held. Those are the states that were stable in r²SCAN or might become so, with any other spin that lay lowest in PBEsol but that neither of the two could hold, and the hybrid hasn't tested any other charge. The valence-band top is the perfect cell's highest level, moved by r²SCAN's step from its k-point to the true top, and the gap of 3.3 eV is HSE06's by our DFT code.", "As the Fermi level rises through the gap, the defect's charge goes from +1 to 0, then −1. (+1/0) lies 2.15 eV above the valence-band top and 1.13 eV below the conduction-band bottom. (0/−1) lies 3.06 eV above the valence-band top and 0.22 eV below the conduction-band bottom.", "Counting from the valence-band top, the study from r²SCAN's energies, in the same gap, has (+1/0) at 2.15 eV; (0/−1) at 2.93 eV.", "At a charge of +1, it has 3 O at 2.20 to 2.42 Å and 4 Se at 2.68 to 2.85 Å, where Y had 3 O at 2.29 to 2.48 Å and 4 Se at 2.82 to 3.01 Å. At a charge of 0, with one unpaired electron and 89% of the atoms' spin on one Zr, it has 3 O at 2.21 to 2.49 Å and 4 Se at 2.77 to 2.90 Å, where Y had 3 O at 2.29 to 2.48 Å and 4 Se at 2.82 to 3.01 Å. At a charge of −1, with two unpaired electrons and 75% of the atoms' spin on one Zr, it has 3 O at 2.33 to 2.61 Å and 4 Se at 2.78 to 2.92 Å, where Y had 3 O at 2.29 to 2.48 Å and 4 Se at 2.82 to 3.01 Å.", "HSE06 often makes so wide a gap too narrow, by a few tenths of an eV or, in the widest, by over 2 eV, so levels may lie further from one edge or both than is given, and one just inside the true gap may be missed."], "on_the_method": {"known_error": "Twenty donors' levels were 0.13 eV from measured ones on average, but the eight deeper than 0.1 eV were 0.3 off and the worst 1.2."}}, "run_times": {"this_property": ["Our DFT code, r²SCAN single point (10 atoms, 48 k-points): 8 s on 4 vCPUs (AMD EPYC).", "Our DFT code, HSE06 single point with band energies (10 atoms, 48 k-points, bands at 2 k-points): 8.1 min on 16 vCPUs (AMD EPYC).", "Our DFT code, r²SCAN single point with band energies (10 atoms, 105 k-points, bands at 4 k-points): 11 s on 4 vCPUs (AMD EPYC).", "Our DFT code, r²SCAN DFPT Γ-point phonons, permittivity and Born charges with their ground state (10 atoms, 48 k-points, further k-points of its own for the field's response): 30 s on 16 vCPUs (AMD EPYC).", "pydefect, finite-size charge corrections, 13 runs: 2 to 3 s each on 4 vCPUs, summing to 34 s.", "Its runs, timed or not, include those on the perfect crystal, and the semilocal search for the defect's structures."]}}